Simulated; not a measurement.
{"formula": "C3H3InO6", "space_group": "P6_3", "property": "point defect", "of": {"defect": "F on O's site", "site": ["O", "6c", 0.0196, 0.5775, 0.7601]}, "method": {"name": "HSE06 supercell at one k-point, with the atoms held where r²SCAN+rVV10 left them after a search in PBEsol, and corrected for its size", "program": "VASP 6.6.1, with our DFT code for the band gap and the permittivities, and pydefect 0.10.1 for the correction"}, "notes": ["Only the nearest neighbours are listed, so longer bonds may be left out.", "The remaining notes are on the crystal's structure and ground state.", "The gap in r²SCAN+rVV10 is typically 20 to 30% too narrow, by our tests."], "caution": "Some of these results are doubtful; see the notes after them.", "structure": {"cell": {"a": 12.521, "c": 6.734}, "sites": [["In", "6c", 0.0199, 0.3458, 0], ["H", "6c", -0.0148, 0.1419, 0.6744], ["H", "6c", 0.2039, 0.6971, 0.788], ["H", "6c", 0.2197, 0.5382, 0.268], ["C", "6c", 0.0802, 0.2182, 0.6601], ["C", "6c", 0.1251, 0.6066, 0.8239], ["C", "6c", 0.2243, 0.7639, 0.2827], ["O", "6c", 0.0196, 0.5775, 0.7601], ["O", "6c", 0.0477, 0.8485, 0.5531], ["O", "6c", 0.1124, 0.3187, 0.7478], ["O", "6c", 0.1469, 0.5374, 0.9313], ["O", "6c", 0.1555, 0.6815, 0.4043], ["O", "6c", 0.1736, 0.3647, 0.1812]], "relaxed_in": "r²SCAN+rVV10", "starting_structure": "a measured one from the Crystallography Open Database"}, "values": {"host_band_gap_eV": 6.8, "stable_charges": [1, -1], "further_charges_may_be_stable": true, "transition_levels": [{"charges": "+1/-1", "above_valence_band_eV": 3.98, "below_conduction_band_eV": 2.82}]}, "ground_state": {"method": "r²SCAN+rVV10", "program": "our DFT code", "energy_above_hull_meV_per_atom": 130, "magnetic_order": "none"}, "notes_on_the_results": {"notes": ["Charges from +1 to −1 were calculated, in a supercell of 156 atoms whose images lie 12.5 Å apart. There, at one mean-value k-point, away from Γ, VASP relaxed 13 defect structures with PBEsol, and then, with r²SCAN+rVV10, the best at each charge that the defect held. A relaxation stops, often at its first step in the second functional, once it is predicted to gain under 4 meV more in the first or 8 meV in the second, and that gain is counted. One that runs out of steps may have up to 50 meV left. The size correction (after Kumagai and Oba) uses a static permittivity of 4.6 to 5.0 by axis. Of three sites it is on the one that is lowest at a charge of +1, by 0.04 and 0.31 eV in PBEsol. Its other charges were started only there, and on another site its levels may differ. Of the six sites that O has, only three were calculated.", "VASP then ran HSE06 on three of the defect's structures and on the perfect cell, with the atoms held. Those are the states that were stable in r²SCAN or might become so, and the hybrid hasn't tested any other charge. The valence-band top is the perfect cell's highest level, moved by r²SCAN's step from its k-point to the true top, and the gap of 6.8 eV is HSE06's by our DFT code.", "As the Fermi level rises through the gap, the defect's charge goes from +1 to −1. (+1/−1) lies 3.98 eV above the valence-band top and 2.82 eV below the conduction-band bottom. It takes more than one electron at once, but there the charge 0 lies 0.05 eV higher, so near that a negative U isn't shown.", "Counting from the valence-band top, the study from r²SCAN+rVV10's energies, in the same gap, has (+1/0) at 3.82 eV; (0/−1) at 3.91 eV.", "At a charge of +1, it has 1 C at 1.35 Å, where O had 1 C at 1.26 Å, and lies 0.7 Å off the site. At a charge of −1, it has 1 C at 1.48 Å, where O had 1 C at 1.26 Å, and lies 1.6 Å off the site, and one O atom has moved 0.8 Å towards the defect's site.", "At a charge of −1 at least one starting structure didn't settle, or rearranged the whole cell, and is left out.", "HSE06 often makes so wide a gap too narrow, by a few tenths of an eV or, in the widest, by over 2 eV, so levels may lie further from one edge or both than is given, and one just inside the true gap may be missed."], "on_the_method": {"known_error": "Twenty donors' levels were 0.13 eV from measured ones on average, but the eight deeper than 0.1 eV were 0.3 off and the worst 1.2."}}, "run_times": {"this_property": ["Our DFT code, r²SCAN single point, 2 runs (78 atoms): 17 s (16 k-points) and 25 s (54 k-points) on 16 vCPUs.", "Our DFT code, r²SCAN single point with band energies, 3 runs (78 atoms): from 13 s (16 k-points, bands at 3 k-points) to 29 s (16 k-points, bands at 28 k-points) on 16 vCPUs (AMD EPYC), summing to 61 s.", "Our DFT code, HSE06 single point (78 atoms, 12 k-points): 3.9 min on 32 vCPUs (Intel Xeon).", "Our DFT code, r²SCAN DFPT Γ-point phonons, permittivity and Born charges with their ground state (78 atoms, 16 k-points, further k-points of its own for the field's response): 7.1 min on 16 vCPUs (AMD EPYC).", "pydefect, finite-size charge corrections, 15 runs: 2 to 4 s each on 4 vCPUs, summing to 42 s.", "Its runs, timed or not, include those on the perfect crystal, and the semilocal search for the defect's structures."]}}